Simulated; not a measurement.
{"capacitor": "A film of tetragonal (P4mm) BaTiO₃ (001), 17 cation planes thick, ending in TiO₂, at the polar bulk's lattice, between VN(001) electrodes", "model": "It's a periodic stack at 0 K, which starts as one domain with abrupt, coherent interfaces, though the search may move their outermost anions. One slab of the electrode joins the film's top to the next image's bottom, which shorts the capacitor. The cell's area is 15.7 Å², each plane has 1 of the film's cations, and the electrodes are strained onto it. All but three planes at each face of the film move sideways as one, so in its middle the octahedra can't tilt, nor the film polarise in its plane. Each electrode is centred on the fourfold axis of a simple perovskite's cell, and the stack is held to whatever symmetry it has.", "method": "Plane-wave PAW DFT in VASP 6.6.1 at 520 eV, with 6 irreducible k-points, Gaussian smearing of 0.15 eV and no spin. For each face the learned potential PET-MAD proposed structures, from the registries that keep a simple perovskite's fourfold axis, at one orientation of the electrode. The whole stack's atoms and its third cell vector were then relaxed in r²SCAN+rVV10, with PET-MAD proposing the steps. Every other method is a single point on that structure. A barrier is the distance from the Fermi level to the film's band edge, extrapolated to its outermost cations along the straight line of the electrostatic potential at its middle's atoms, whose slope is the field. In a polar (001) fluorite that line is fitted with a tail from each face, which falls to 31% a plane, so its field is the one that the middle would have without the faces' distortions. r²SCAN+rVV10's edges are those of a crystal that repeats the film's middle, on a Γ-centred mesh and without spin–orbit coupling. Each other method's edges are those, moved by its difference from r²SCAN+rVV10 in the bulk. r²SCAN+rVV10, PBEsol, LDA and RPBE, whose gaps are too small, are each self-consistent in the whole stack. The values with HSE06's edges keep r²SCAN+rVV10's potential and Fermi level in the stack. The polarisation is the Berry phase of the crystal that repeats the middle, and the displacement field adds the electrons' response to the film's field, by PBEsol's optical permittivity. A layer's offset is null where it lacks a fifth or more of the bulk's anions. A contact is a pair within 1.2 times the sum of its covalent radii, and isn't a bond where anions lie between two metals.", "known_errors": "These ideal interfaces miss our marks against measured ones, which are rough, oxidised and full of defects. Our 52 barriers with HSE06's edges are a mean of 0.6 eV (28%) off, counting three that we couldn't calculate as wholly wrong, and their changes between electrodes 0.47 eV (94%), with 71% of signs right. In GaN the Fermi level always came out too near the valence band, by up to 1.2 eV. In our own tests, HSE06 in the whole stack differed from its edges alone by a mean of 0.15 eV, and by up to 0.7 (25%). An electrode twice as thick moved two stacks' barriers by up to 0.07 eV (3%), and Quantum ESPRESSO matched VASP's PBEsol barriers to a mean of 0.01 eV (under 1%). The barriers' changes on switching also miss our mark. Eight are a mean of 0.7 eV (130%) from measured ones, which is worse than guessing no change. SrRuO₃'s screening length on BaTiO₃ is 2.1 and 3.4 times two measured ones. An electrode twice as thick moved two stacks' changes by 0.05 eV (14 and 10%). Faces of nearly the same energy can have very different barriers, and the search can miss a lower one. Between HfO₂, Hf₀.₅Zr₀.₅O₂ and ZrO₂ on one electrode, beyond the usual shift between those films, 30% of the barriers differed by over 0.25 eV (14% of their mean), and the worst by 2.5 eV, which can reverse the change on switching. So such a difference may come from the face that was found, and not from the film or electrode.", "numerical_checks": "The relaxation took 12 DFT points, and left a largest force of 0.011 eV/Å. A single point with spin ended with moments of up to 1.17 µB, on V, and an energy 0.304 eV a cell lower. A finer k-mesh moves PBEsol's barriers by up to 0.070 eV (3.9% of its gap), and the voltage across the film from -0.105 to -0.117 V (by 11%). Spin moves r²SCAN+rVV10's barriers by up to 0.010 eV (0.4% of its gap), and the voltage across the film from -0.107 to -0.116 V (by 8%).", "doubts": ["Some of these results are doubtful; see the notes after them."], "the_film's_bulk": {"lattice": "stress-free", "atoms_in_its_cell": 5, "that_cell's_r²SCAN+rVV10_edges_A": [3.965, 3.965, 4.061], "angles_deg": [90.0, 90.0, 90.0], "gaps_eV": {"r²SCAN+rVV10": 2.23, "PBEsol": 1.83, "LDA": 1.78, "RPBE": 1.91, "TASK": 2.62, "HSE06": 3.33}, "the_polar_phase's_r²SCAN+rVV10_polarisation_across_the_film_uC_per_cm2": 34.4, "its_PBEsol_optical_permittivity": 5.65}, "the_electrodes": {"crystal": "rock-salt VN", "face": "VN(001)", "r²SCAN+rVV10_bulk_a_b_c_A": [4.097, 4.097, 4.097], "principal_strains_to_fit_the_film_percent": [-3.2, -3.2], "atomic_planes": 5, "atoms_in_its_first_plane": {"V": 2, "N": 2}}, "on_switching": {"about": "The downward state is the upward one inverted. Each electrode keeps one registry in both polarities, but its bonding can change. The effective screening length is ε₀ times the barrier's change over the displacement field's, and is negative where that bonding outweighs the imperfect screening.", "either_electrode": {"electron_barrier_with_the_polarisation_pointing_away_less_towards_it_eV": {"the_methods_agree_in_sign": "yes", "PBEsol_on_a_finer_k-mesh": 0.12, "r²SCAN+rVV10_with_spin": 0.12}}}, "polarised_upwards": {"outcome": "It stays polar, with 92% of the bulk's polarisation across its middle.", "between_the_outermost_cation_planes_A": 32.26, "r²SCAN+rVV10_in_the_middle": {"upward_polarisation_of_its_structure_at_no_field_uC_per_cm2": 31.7, "upward_displacement_field_uC_per_cm2": 31.5, "strain_across_the_film_percent": -0.3}, "r²SCAN+rVV10_cation_planes_from_the_bottom": {"height_A": [0.0, 1.95, 4.04, 6.01, 8.1, 10.06, 12.15, 14.11, 16.2, 18.16, 20.25, 22.2, 24.29, 26.24, 28.3, 30.26, 32.26], "cations'_offset_above_their_layer's_anions_A": [0.17, 0.11, 0.15, 0.13, 0.14, 0.12, 0.14, 0.12, 0.13, 0.11, 0.13, 0.1, 0.12, 0.09, 0.09, 0.08, 0.03], "that_offset_in_the_bulk_A": [0.14, 0.13, 0.14, 0.13, 0.14, 0.13, 0.14, 0.13, 0.14, 0.13, 0.14, 0.13, 0.14, 0.13, 0.14, 0.13, 0.14], "states_at_the_Fermi_level_per_eV_and_cation": [0.4, 0.005, 0.14, 0.0016, 0.1, 0.0013, 0.099, 0.0014, 0.12, 0.0019, 0.18, 0.0028, 0.27, 0.0036, 0.28, 0.0033, 0.22], "cations'_mean_Bader_charge_e": [2.23, 1.57, 2.29, 1.56, 2.29, 1.56, 2.29, 1.56, 2.29, 1.56, 2.29, 1.56, 2.29, 1.56, 2.28, 1.57, 2.08]}, "r²SCAN+rVV10_interfaces": {"bottom": {"outermost_cations_to_the_electrode's_first_plane_A": 2.19, "that_plane's_buckling_A": 0.19, "outermost_non-metals'_heights_beyond_those_cations_A": {"O": [0.17, 0.17]}, "contacts_from_the_film_to_the_electrode": [{"pair": "O–V", "per_nm2": 12.7, "shortest_and_mean_A": [2.04, 2.04]}, {"pair": "Ti–N", "per_nm2": 6.4, "shortest_and_mean_A": [2.08, 2.08]}, {"pair": "Ti–V", "per_nm2": 25.4, "shortest_and_mean_A": [2.96, 2.96]}], "Bader_charge_of_the_electrode's_nearer_half_e_per_nm2": 1.49, "outermost_non-metals'_mean_Bader_charges_e": {"O": -1.26}, "search": "Of 4 structures relaxed on PET-MAD, no other was distinct and low enough to try in DFT."}, "top": {"outermost_cations_to_the_electrode's_first_plane_A": 2.02, "that_plane's_buckling_A": 0.15, "outermost_non-metals'_heights_beyond_those_cations_A": {"O": [-0.03, -0.03]}, "contacts_from_the_film_to_the_electrode": [{"pair": "O–V", "per_nm2": 12.7, "shortest_and_mean_A": [2.03, 2.03]}, {"pair": "Ti–N", "per_nm2": 6.4, "shortest_and_mean_A": [2.12, 2.12]}, {"pair": "Ti–V", "per_nm2": 25.4, "shortest_and_mean_A": [2.81, 2.81]}], "Bader_charge_of_the_electrode's_nearer_half_e_per_nm2": 2.04, "outermost_non-metals'_mean_Bader_charges_e": {"O": -1.27}, "search": "Of 4 structures relaxed on PET-MAD, no other was distinct and low enough to try in DFT."}}, "r²SCAN+rVV10_structure": {"formula": "Ti9O26Ba8V10N10", "cell_A": [[3.965, 0.0, 0.0], [0.0, 3.965, 0.0], [0.0, 0.0, 44.94]]}}, "notes_on_the_results": {"doubts": ["In this stack, in r²SCAN+rVV10 a band edge at a face is past the Fermi level, so carriers have spilled into the film and fill its middle. "]}, "run_times": ["r²SCAN+rVV10 relaxation of the film's bulk crystal in VASP (5 atoms): 494 s on 32 vCPUs (AMD EPYC).", "r²SCAN+rVV10, PBEsol, LDA, RPBE, TASK band edges of the film's bulk crystal in VASP (5 atoms): 51 s on 32 vCPUs (AMD EPYC).", "HSE06 band edges of the film's bulk crystal in VASP (5 atoms): 881 s on 32 vCPUs (AMD EPYC).", "r²SCAN+rVV10 Berry phases and PBEsol optical permittivity of the film's bulk crystal in VASP (5 atoms): 1,003 s on 32 vCPUs (AMD EPYC).", "r²SCAN+rVV10 relaxation of an electrode's bulk crystal in VASP (8 atoms): 736 s on 16 vCPUs (AMD EPYC).", "search for an interface's structure with the learned potential PET-MAD, 2 runs (38 atoms): 25 to 27 s each on 8 vCPUs (AMD EPYC).", "first relaxation of a capacitor with the learned potential PET-MAD (63 atoms): 16 s on 8 vCPUs (AMD EPYC).", "r²SCAN+rVV10 relaxation of a capacitor in VASP, with steps from PET-MAD, 2 runs (63 atoms): 595 to 3,154 s each on 32 vCPUs (AMD EPYC, Intel Xeon).", "r²SCAN+rVV10 single point of a capacitor in VASP, with Bader charges by critic2, 2 runs (63 atoms): 403 to 409 s each on 32 vCPUs (AMD EPYC, Intel Xeon).", "PBEsol, LDA, RPBE single points of a capacitor in VASP (63 atoms): 368 s on 32 vCPUs (Intel Xeon).", "PBEsol single point of a capacitor in VASP (63 atoms): 472 s on 32 vCPUs (AMD EPYC).", "r²SCAN+rVV10 single point of a capacitor with spin in VASP (63 atoms): 1,170 s on 32 vCPUs (AMD EPYC).", "single points of a capacitor in VASP, with no result: 698 s on 32 vCPUs (AMD EPYC).", "r²SCAN+rVV10 band edges and Berry phase of a crystal that repeats the film's middle in VASP (5 atoms): 110 s on 32 vCPUs (AMD EPYC)."]}